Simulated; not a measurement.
{"formula": "CuSO4", "space_group": "Pnma", "property": "the electronic and static permittivities, Born charges and optical vibrations at Γ", "method": {"name": "the dielectric response, starting from the crystal as relaxed in r²SCAN+rVV10", "program": "our DFT code", "run_in": "PBEsol+U", "as_run": ["Perturbation theory here doesn't take r²SCAN+rVV10 with spin, so the crystal was relaxed again in PBEsol+U, with a U of 7 eV on Cu. Its cell is then 2.1% larger, and its gap on the k-mesh is 1.71 eV."], "in_general": "Perturbation theory gives the electronic permittivity and Born charges, without dispersion corrections. Where it can't take the ground state's functional, the crystal is relaxed in another. Harmonic vibrations give the ions' part. Against measurements, r²SCAN's electronic permittivity was typically 5% off (HSE06's 2%), at worst 31% high or 66% low, and the top frequency 3%. Across 120 crystals, r²SCAN's static permittivity was typically 4% off below 20, and 21% above. Our DFT code gives the electrons' response and force constants. A repeat uses VASP. Our own scripts take slopes where VASP gives only forces or Berry phases, impose symmetry and sum rules, find the modes, and apply Gonze and Lee's formulas.", "caveats": ["In our tests on other crystals, without a U, PBEsol's electronic permittivity was typically 10% above measurement, and more at narrow gaps."]}, "notes": ["Our DFT code calculated the response to a field and the vibrations at Γ by perturbation theory in PBEsol+U, for the relaxed crystal, in its magnetic order."], "values": {"electronic_permittivity": 3.76, "static_permittivity": 8.6, "refractive_index": 1.939, "birefringence": 0.058, "lowest_optical_vibration_at_Γ_in_cm⁻¹": 63, "highest_vibration_at_Γ_without_the_longitudinal_shift_in_cm⁻¹": 1164, "highest_vibration_at_Γ_with_the_longitudinal_shift_in_cm⁻¹": 1249}, "structure": {"cell": {"a": 8.38, "b": 6.604, "c": 4.823}, "sites": [["Cu", "4a", 0, 0, 0], ["S", "4c", 0.1836, 0.25, 0.4522], ["O", "4c", 0.1338, 0.25, 0.7411], ["O", "4c", 0.3658, 0.25, 0.4312], ["O", "8d", 0.1314, 0.0632, 0.3126]], "relaxed_in": "r²SCAN+rVV10", "starting_structure": "a measured one from the Crystallography Open Database"}, "notes_on_the_results": {"notes": ["Perturbation theory here doesn't take r²SCAN+rVV10 with spin, so the crystal was relaxed again in PBEsol+U, with a U of 7 eV on Cu. Its cell is then 2.1% larger, and its gap on the k-mesh is 1.71 eV. In our tests on other crystals, without a U, PBEsol's electronic permittivity was typically 10% above measurement, and more at narrow gaps.", "Electronic permittivity ε∞, with the ions held: 3.84 along a, 3.82 along b and 3.61 along c, with a mean of 3.76. Well below the gap and above the vibrations, the mean gives a refractive index of 1.939, and the birefringence is 0.058.", "Born charges in e, as means over directions: Cu +2.38 (principal values +2.04, +2.41 and +2.69), S +4.09 (principal values +3.72, +3.91 and +4.65), O1 −1.58 (principal values −2.65, −1.17 and −0.91), O2 −1.74 (principal values −3.03, −1.40 and −0.77), O3 −1.58 (principal values −2.99, −0.92 and −0.84).", "Static permittivity, with the ions free and the cell held: 9.12 along a, 8.86 along b and 7.95 along c, with a mean of 8.65. Of the 4.89 that the ions add to the mean, 0.70 comes from the vibration at 130 cm⁻¹ (kinetic energy 59% Cu and 35% O), 0.67 from that at 68 cm⁻¹ (91% Cu) and 0.60 from that at 148 cm⁻¹ (77% Cu and 20% O). The polar vibrations' mean frequency, weighted by what each adds and taken over inverse squares, is 132 cm⁻¹.", "Optical vibrations at Γ, without the longitudinal shift, run from 63 to 1164 cm⁻¹, and number 69. The lowest one's kinetic energy is 95% Cu, and the highest one's 55% O and 45% S. With the field that a long polar wave brings, the highest frequency in any direction is 1249 cm⁻¹."]}, "run_times": {"this_calculation": ["Our DFT code, PBEsol+U single point, 4 runs (24 atoms, spin-polarised): from 9 s (24 k-points, light settings) to 28 s (36 k-points) on 4 vCPUs (AMD EPYC), summing to 68 s.", "Our DFT code, PBEsol+U single point (24 atoms, 144 k-points, spin-polarised): 18 s on 16 vCPUs (AMD EPYC).", "Our DFT code, PBEsol+U search for the lowest filling of the orbitals, 2 runs (24 atoms, 12 k-points, spin-polarised, light settings): 6 to 34 s each on 4 vCPUs (AMD EPYC).", "Our DFT code, PBEsol+U relaxation (24 atoms, 36 k-points, spin-polarised, 7 steps): 76 s on 16 vCPUs (Intel Xeon).", "Our DFT code, PBEsol+U single point with band energies, 3 runs (24 atoms, 144 k-points, spin-polarised): from 32 s (bands at 10 k-points) to 53 s (bands at 96 k-points) on 16 vCPUs (Intel Xeon), summing to 2.0 min.", "Our DFT code, PBEsol+U DFPT Γ-point phonons, permittivity and Born charges with their ground state (24 atoms, 60 k-points, 240-point k-mesh for the field's response in a reduced basis, spin-polarised): 62 min on 16 vCPUs (Intel Xeon).", "Together these used 18 vCPU-hours."]}}